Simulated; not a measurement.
{"material": "amorphous Hf₀.₈B₀.₂O₁.₁₆N₀.₅ on GaN", "family": "amorphous insulators on GaN and silicon carbide", "design": {"channel": "GaN", "host": "Hf", "guest": "B", "share": 0.2, "nitrogen": 0.3}, "what": "one periodic stack of amorphous Hf₀.₈B₀.₂O₁.₁₆N₀.₅ and GaN(0001), with two interfaces", "formula": "Ga120Hf36B9H18N145O57", "method": "Quenched from the melt with the learned potential PET-MAD, and partly relaxed in r²SCAN with the channel's inner planes held. The barriers use this stack's line-up, HSE06 edges for the channel, and dielectric-dependent PBE0 edges for the vibrating glass. The channel is two mirrored halves, whose backs are capped with hydrogen and face each other across a gap.", "check_against_measurements": {"summary": "Barriers for holes were compared with 18 photoemission values from three groups, mostly of simple oxides on GaN. A change of insulator within one group's values was 0.63 eV off, against 1.03 eV for predicting no change, but among the metal oxides alone it was hardly better than predicting no change. Barriers for electrons failed the same check (1.6 eV off, no better than no change), and oxynitrides, the interface's own dipole and the other properties are unchecked.", "properties": {"barrier for holes": {"bar": "missed, with an error in a change of 0.63 eV, where 0.5 was allowed and predicting no change gives 1.03", "least_change_taken_as_resolved": "0.65 eV"}}, "failed": {"barrier for electrons": "an error in a change of 1.63 eV, against a bar of 0.50 and 1.60 for predicting no change"}}, "known_limit": "Against 12 measured cases on GaN and SiC, ten of this method's conduction edges were within about 0.8 eV, as often high as low. MgO's was about 3 eV too low, and that of an oxide of Al and Ti 1.5 eV too high. So a change in the barrier for electrons between insulators was no better than predicting none.", "caveats": ["By our own rule, a cell is partly crystallised if its cations' strongest Bragg peak is over half a perfect crystal's. Glassy ones have 0.15 to 0.4 of it, and some lie between.", "The hybrid's gaps of these glasses can miss those of real films by about 2 eV either way. Silica's is 9.9 eV against a measured 8.9 (Afanas'ev and Stesmans, 2000), and MgO's barriers on GaN are 2.3 eV for holes and 0.1 for electrons, against a measured 1.2 and 2.8 (Supardan and colleagues, 2019)."], "against_photoemission": "This very pair wasn't compared. In the check's HfO₂ on GaN, the barrier for holes is 0.31 eV above the median of 2 series of measurements (whose values span 1.3 eV). Nitrogen moves the valence edge, and this design may miss by another amount.", "quench_ps": 13.8, "partly_crystallised": false, "strongest_bragg_peak_of_the_cations": 0.292, "barriers_ev": {"electrons": 1.017, "holes": 0.401}, "r2scan_gap_at_one_k_point_ev": 2.145, "largest_force_left_ev_angstrom": 0.069, "structure_from_learned_potential": {"lattice_angstrom": [[9.567, 5.524, 0.0], [-9.567, 5.524, 0.0], [0.0, 0.0, 45.033]], "sites_fractional": [["Ga", 0.9969, 0.5103, 0.6203], ["Ga", 0.1687, 0.8399, 0.6232], ["Ga", 0.0035, 0.0067, 0.6211], ["Ga", 0.1669, 0.3405, 0.6218], ["Ga", 0.3333, 0.6699, 0.6245], ["Ga", 0.3392, 0.174, 0.62], ["Ga", 0.4976, 0.5043, 0.6238], ["Ga", 0.669, 0.8434, 0.6244], ["Ga", 0.5012, 0.004, 0.6227], ["Ga", 0.6647, 0.34, 0.6229], ["Ga", 0.8342, 0.6758, 0.6204], ["Ga", 0.8356, 0.1744, 0.6233], ["N", 0.1685, 0.673, 0.6091], ["N", 0.3361, 0.0034, 0.6079], ["N", 0.1707, 0.1758, 0.6081], ["N", 0.333, 0.5063, 0.6086], ["N", 0.5009, 0.8366, 0.6095], ["N", 0.503, 0.3423, 0.6077], ["N", 0.6637, 0.6741, 0.6096], ["N", 0.8346, 0.0083, 0.6089], ["N", 0.6678, 0.1729, 0.61], ["N", 0.8286, 0.5051, 0.6076], ["N", 0.004, 0.8385, 0.6075], ["N", 0.9982, 0.34, 0.6088], ["Ga", 0.168, 0.6681, 0.5654], ["Ga", 0.3336, 0.9997, 0.5649], ["Ga", 0.1673, 0.168, 0.5648], ["Ga", 0.3337, 0.5012, 0.5655], ["Ga", 0.5002, 0.8332, 0.5658], ["Ga", 0.5009, 0.3351, 0.5649], ["Ga", 0.6654, 0.6675, 0.5657], ["Ga", 0.8329, 0.0006, 0.5654], ["Ga", 0.6668, 0.1675, 0.5657], ["Ga", 0.8322, 0.5002, 0.5646], ["Ga", 0.0012, 0.8338, 0.5647], ["Ga", 0.9996, 0.3336, 0.5651], ["N", 0.0, 0.5, 0.5512], ["N", 0.1667, 0.8333, 0.5512], ["N", 0.0, 0.0, 0.5512], ["N", 0.1667, 0.3333, 0.5512], ["N", 0.3333, 0.6667, 0.5512], ["N", 0.3333, 0.1667, 0.5512], ["N", 0.5, 0.5, 0.5512], ["N", 0.6667, 0.8333, 0.5512], ["N", 0.5, 0.0, 0.5512], ["N", 0.6667, 0.3333, 0.5512], ["N", 0.8333, 0.6667, 0.5512], ["N", 0.8333, 0.1667, 0.5512], ["Ga", 0.0, 0.5, 0.5077], ["Ga", 0.1667, 0.8333, 0.5077], ["Ga", 0.0, 0.0, 0.5077], ["Ga", 0.1667, 0.3333, 0.5077], ["Ga", 0.3333, 0.6667, 0.5077], ["Ga", 0.3333, 0.1667, 0.5077], ["Ga", 0.5, 0.5, 0.5077], ["Ga", 0.6667, 0.8333, 0.5077], ["Ga", 0.5, 0.0, 0.5077], ["Ga", 0.6667, 0.3333, 0.5077], ["Ga", 0.8333, 0.6667, 0.5077], ["Ga", 0.8333, 0.1667, 0.5077], ["N", 0.1667, 0.6667, 0.4935], ["N", 0.3333, 1.0, 0.4935], ["N", 0.1667, 0.1667, 0.4935], ["N", 0.3333, 0.5, 0.4935], ["N", 0.5, 0.8333, 0.4935], ["N", 0.5, 0.3333, 0.4935], ["N", 0.6667, 0.6667, 0.4935], ["N", 0.8333, 1.0, 0.4935], ["N", 0.6667, 0.1667, 0.4935], ["N", 0.8333, 0.5, 0.4935], ["N", 0.0, 0.8333, 0.4935], ["N", 1.0, 0.3333, 0.4935], ["Ga", 0.1667, 0.6667, 0.45], ["Ga", 0.3333, 1.0, 0.45], ["Ga", 0.1667, 0.1667, 0.45], ["Ga", 0.3333, 0.5, 0.45], ["Ga", 0.5, 0.8333, 0.45], ["Ga", 0.5, 0.3333, 0.45], ["Ga", 0.6667, 0.6667, 0.45], ["Ga", 0.8333, 1.0, 0.45], ["Ga", 0.6667, 0.1667, 0.45], ["Ga", 0.8333, 0.5, 0.45], ["Ga", 0.0, 0.8333, 0.45], ["Ga", 1.0, 0.3333, 0.45], ["N", 0.0, 0.5, 0.4358], ["N", 0.1667, 0.8333, 0.4358], ["N", 0.0, 0.0, 0.4358], ["N", 0.1667, 0.3333, 0.4358], ["N", 0.3333, 0.6667, 0.4358], ["N", 0.3333, 0.1667, 0.4358], ["N", 0.5, 0.5, 0.4358], ["N", 0.6667, 0.8333, 0.4358], ["N", 0.5, 0.0, 0.4358], ["N", 0.6667, 0.3333, 0.4358], ["N", 0.8333, 0.6667, 0.4358], ["N", 0.8333, 0.1667, 0.4358], ["Ga", 0.0, 0.5, 0.3924], ["Ga", 0.1667, 0.8333, 0.3924], ["Ga", 0.0, 0.0, 0.3924], ["Ga", 0.1667, 0.3333, 0.3924], ["Ga", 0.3333, 0.6667, 0.3924], ["Ga", 0.3333, 0.1667, 0.3924], ["Ga", 0.5, 0.5, 0.3924], ["Ga", 0.6667, 0.8333, 0.3924], ["Ga", 0.5, 0.0, 0.3924], ["Ga", 0.6667, 0.3333, 0.3924], ["Ga", 0.8333, 0.6667, 0.3924], ["Ga", 0.8333, 0.1667, 0.3924], ["N", 0.1667, 0.6667, 0.3781], ["N", 0.3333, 1.0, 0.3781], ["N", 0.1667, 0.1667, 0.3781], ["N", 0.3333, 0.5, 0.3781], ["N", 0.5, 0.8333, 0.3781], ["N", 0.5, 0.3333, 0.3781], ["N", 0.6667, 0.6667, 0.3781], ["N", 0.8333, 1.0, 0.3781], ["N", 0.6667, 0.1667, 0.3781], ["N", 0.8333, 0.5, 0.3781], ["N", 0.0, 0.8333, 0.3781], ["N", 1.0, 0.3333, 0.3781], ["H", 0.3333, 1.0, 0.3555], ["H", 0.1667, 0.1667, 0.3555], ["H", 0.3333, 0.5, 0.3555], ["H", 0.5, 0.8333, 0.3555], ["H", 0.6667, 0.6667, 0.3555], ["H", 0.6667, 0.1667, 0.3555], ["H", 0.8333, 0.5, 0.3555], ["H", 0.0, 0.8333, 0.3555], ["H", 1.0, 0.3333, 0.3555], ["Ga", 0.9962, 0.4896, 0.9987], ["Ga", 0.1583, 0.823, 0.0007], ["Ga", 0.9934, 0.996, 0.9998], ["Ga", 0.1648, 0.3242, 0.9994], ["Ga", 0.3253, 0.6574, 0.9986], ["Ga", 0.3297, 0.1602, 0.9992], ["Ga", 0.4943, 0.4922, 0.0012], ["Ga", 0.6597, 0.8225, 0.001], ["Ga", 0.4911, 0.9904, 0.9983], ["Ga", 0.6609, 0.3209, 0.9994], ["Ga", 0.83, 0.6578, 0.0023], ["Ga", 0.8316, 0.1583, 0.0025], ["N", 0.1604, 0.6575, 0.0143], ["N", 0.3275, 0.993, 0.0136], ["N", 0.1623, 0.1574, 0.0145], ["N", 0.329, 0.495, 0.0147], ["N", 0.4937, 0.8261, 0.013], ["N", 0.4974, 0.3254, 0.0147], ["N", 0.6622, 0.6582, 0.0149], ["N", 0.8254, 0.9892, 0.015], ["N", 0.6607, 0.1549, 0.0136], ["N", 0.829, 0.4897, 0.0139], ["N", 0.9943, 0.829, 0.014], ["N", 0.9985, 0.3239, 0.0148], ["Ga", 0.1661, 0.6651, 0.0574], ["Ga", 0.3329, 0.9998, 0.0573], ["Ga", 0.1666, 0.166, 0.0576], ["Ga", 0.3325, 0.4996, 0.0576], ["Ga", 0.4988, 0.8326, 0.0571], ["Ga", 0.4998, 0.3322, 0.0577], ["Ga", 0.6658, 0.6654, 0.0582], ["Ga", 0.8327, 0.9985, 0.0582], ["Ga", 0.6654, 0.165, 0.0575], ["Ga", 0.8332, 0.4981, 0.0575], ["Ga", 0.9999, 0.8335, 0.0577], ["Ga", 0.0009, 0.3328, 0.0578], ["N", 0.0, 0.5, 0.0719], ["N", 0.1667, 0.8333, 0.0719], ["N", 0.0, 0.0, 0.0719], ["N", 0.1667, 0.3333, 0.0719], ["N", 0.3333, 0.6667, 0.0719], ["N", 0.3333, 0.1667, 0.0719], ["N", 0.5, 0.5, 0.0719], ["N", 0.6667, 0.8333, 0.0719], ["N", 0.5, 0.0, 0.0719], ["N", 0.6667, 0.3333, 0.0719], ["N", 0.8333, 0.6667, 0.0719], ["N", 0.8333, 0.1667, 0.0719], ["Ga", 0.0, 0.5, 0.1153], ["Ga", 0.1667, 0.8333, 0.1153], ["Ga", 0.0, 0.0, 0.1153], ["Ga", 0.1667, 0.3333, 0.1153], ["Ga", 0.3333, 0.6667, 0.1153], ["Ga", 0.3333, 0.1667, 0.1153], ["Ga", 0.5, 0.5, 0.1153], ["Ga", 0.6667, 0.8333, 0.1153], ["Ga", 0.5, 0.0, 0.1153], ["Ga", 0.6667, 0.3333, 0.1153], ["Ga", 0.8333, 0.6667, 0.1153], ["Ga", 0.8333, 0.1667, 0.1153], ["N", 0.1667, 0.6667, 0.1296], ["N", 0.3333, 1.0, 0.1296], ["N", 0.1667, 0.1667, 0.1296], ["N", 0.3333, 0.5, 0.1296], ["N", 0.5, 0.8333, 0.1296], ["N", 0.5, 0.3333, 0.1296], ["N", 0.6667, 0.6667, 0.1296], ["N", 0.8333, 1.0, 0.1296], ["N", 0.6667, 0.1667, 0.1296], ["N", 0.8333, 0.5, 0.1296], ["N", 0.0, 0.8333, 0.1296], ["N", 1.0, 0.3333, 0.1296], ["Ga", 0.1667, 0.6667, 0.173], ["Ga", 0.3333, 1.0, 0.173], ["Ga", 0.1667, 0.1667, 0.173], ["Ga", 0.3333, 0.5, 0.173], ["Ga", 0.5, 0.8333, 0.173], ["Ga", 0.5, 0.3333, 0.173], ["Ga", 0.6667, 0.6667, 0.173], ["Ga", 0.8333, 1.0, 0.173], ["Ga", 0.6667, 0.1667, 0.173], ["Ga", 0.8333, 0.5, 0.173], ["Ga", 0.0, 0.8333, 0.173], ["Ga", 1.0, 0.3333, 0.173], ["N", 0.0, 0.5, 0.1872], ["N", 0.1667, 0.8333, 0.1872], ["N", 0.0, 0.0, 0.1872], ["N", 0.1667, 0.3333, 0.1872], ["N", 0.3333, 0.6667, 0.1872], ["N", 0.3333, 0.1667, 0.1872], ["N", 0.5, 0.5, 0.1872], ["N", 0.6667, 0.8333, 0.1872], ["N", 0.5, 0.0, 0.1872], ["N", 0.6667, 0.3333, 0.1872], ["N", 0.8333, 0.6667, 0.1872], ["N", 0.8333, 0.1667, 0.1872], ["Ga", 0.0, 0.5, 0.2307], ["Ga", 0.1667, 0.8333, 0.2307], ["Ga", 0.0, 0.0, 0.2307], ["Ga", 0.1667, 0.3333, 0.2307], ["Ga", 0.3333, 0.6667, 0.2307], ["Ga", 0.3333, 0.1667, 0.2307], ["Ga", 0.5, 0.5, 0.2307], ["Ga", 0.6667, 0.8333, 0.2307], ["Ga", 0.5, 0.0, 0.2307], ["Ga", 0.6667, 0.3333, 0.2307], ["Ga", 0.8333, 0.6667, 0.2307], ["Ga", 0.8333, 0.1667, 0.2307], ["N", 0.1667, 0.6667, 0.2449], ["N", 0.3333, 1.0, 0.2449], ["N", 0.1667, 0.1667, 0.2449], ["N", 0.3333, 0.5, 0.2449], ["N", 0.5, 0.8333, 0.2449], ["N", 0.5, 0.3333, 0.2449], ["N", 0.6667, 0.6667, 0.2449], ["N", 0.8333, 1.0, 0.2449], ["N", 0.6667, 0.1667, 0.2449], ["N", 0.8333, 0.5, 0.2449], ["N", 0.0, 0.8333, 0.2449], ["N", 1.0, 0.3333, 0.2449], ["H", 0.3333, 1.0, 0.2676], ["H", 0.1667, 0.1667, 0.2676], ["H", 0.3333, 0.5, 0.2676], ["H", 0.5, 0.8333, 0.2676], ["H", 0.6667, 0.6667, 0.2676], ["H", 0.6667, 0.1667, 0.2676], ["H", 0.8333, 0.5, 0.2676], ["H", 0.0, 0.8333, 0.2676], ["H", 1.0, 0.3333, 0.2676], ["B", 0.3397, 0.3296, 0.9563], ["B", 0.4767, 0.0632, 0.8442], ["O", 0.2214, 0.7424, 0.7236], ["O", 0.7014, 0.8875, 0.6664], ["O", 0.4532, 0.7099, 0.8201], ["N", 0.0383, 0.9782, 0.7223], ["N", 0.5767, 0.5139, 0.8094], ["O", 0.1935, 0.0852, 0.7987], ["O", 0.4188, 0.073, 0.8177], ["O", 0.9805, 0.2475, 0.8166], ["Hf", 0.2789, 0.1103, 0.8409], ["Hf", 0.2837, 0.8098, 0.9343], ["O", 0.806, 0.9891, 0.9187], ["Hf", 0.1507, 0.0733, 0.9294], ["N", 0.7562, 0.5279, 0.767], ["O", 0.029, 0.7262, 0.7479], ["Hf", 0.155, 0.4569, 0.9355], ["N", 0.2039, 0.3207, 0.9571], ["O", 0.4651, 0.4818, 0.6638], ["O", 0.0435, 0.0705, 0.8451], ["O", 0.9695, 0.5164, 0.6612], ["B", 0.1337, 0.7748, 0.856], ["N", 0.3208, 0.6573, 0.9557], ["N", 0.9547, 0.4728, 0.8642], ["O", 0.7168, 0.4435, 0.8598], ["O", 0.624, 0.1721, 0.7141], ["N", 0.7752, 0.9717, 0.8014], ["Hf", 0.7571, 0.1456, 0.8177], ["O", 0.4415, 0.8142, 0.7744], ["O", 0.2807, 0.5686, 0.7883], ["N", 0.99, 0.4449, 0.9584], ["Hf", 0.3194, 0.4228, 0.6937], ["O", 0.3305, 0.6815, 0.6656], ["N", 0.1909, 0.6849, 0.85], ["O", 0.8081, 0.351, 0.8112], ["O", 0.3344, 0.51, 0.9053], ["O", 0.8297, 0.6886, 0.6612], ["B", 0.0759, 0.6039, 0.8772], ["N", 0.6536, 0.7265, 0.7705], ["N", 0.4583, 0.2299, 0.7539], ["Hf", 0.2359, 0.122, 0.752], ["Hf", 0.7846, 0.526, 0.6894], ["O", 0.5177, 0.9925, 0.6644], ["O", 0.9973, 0.3106, 0.908], ["N", 0.1968, 0.4377, 0.8474], ["O", 0.3935, 0.4966, 0.7358], ["Hf", 0.3375, 0.6389, 0.8715], ["O", 0.5805, 0.028, 0.8453], ["O", 0.8428, 0.1996, 0.6674], ["Hf", 0.8289, 0.3022, 0.9341], ["O", 0.3621, 0.1672, 0.6602], ["O", 0.5263, 0.9086, 0.7218], ["N", 0.6594, 0.6257, 0.909], ["Hf", 0.5285, 0.4458, 0.7603], ["N", 0.8195, 0.9969, 0.7248], ["O", 0.8317, 0.1443, 0.8616], ["Hf", 0.4808, 0.1419, 0.9278], ["N", 0.3373, 0.1933, 0.9559], ["Hf", 0.3696, 0.4659, 0.8211], ["Hf", 0.6512, 0.4712, 0.9394], ["B", 0.175, 0.8032, 0.7426], ["O", 0.8012, 0.6971, 0.7132], ["O", 0.5122, 0.3272, 0.9076], ["B", 0.8699, 0.0482, 0.946], ["O", 0.1498, 0.1772, 0.895], ["O", 0.3765, 0.3189, 0.8492], ["O", 0.5027, 0.6003, 0.8572], ["Hf", 0.3436, 0.8382, 0.6886], ["Hf", 0.8288, 0.7366, 0.7556], ["N", 0.285, 0.2354, 0.7091], ["Hf", 0.6626, 0.7464, 0.8209], ["Hf", 0.1886, 0.3972, 0.7574], ["N", 0.4785, 0.8026, 0.8996], ["O", 0.1524, 0.3655, 0.6627], ["O", 0.8953, 0.4557, 0.715], ["O", 0.6047, 0.44, 0.7148], ["N", 0.9624, 0.9989, 0.9571], ["Hf", 0.8576, 0.8713, 0.6876], ["Hf", 0.1106, 0.8406, 0.7968], ["O", 0.1426, 0.425, 0.716], ["O", 0.9585, 0.8778, 0.7863], ["Hf", 0.0449, 0.2501, 0.869], ["B", 0.9697, 0.0525, 0.7342], ["Hf", 0.7719, 0.5186, 0.8147], ["O", 0.1649, 0.6158, 0.9026], ["O", 0.6574, 0.3552, 0.6647], ["Hf", 0.4859, 0.6595, 0.932], ["O", 0.9818, 0.8875, 0.9059], ["N", 0.2515, 0.9258, 0.7611], ["Hf", 0.9345, 0.5185, 0.759], ["O", 0.6539, 0.7914, 0.9591], ["N", 0.0555, 0.165, 0.7562], ["Hf", 0.8151, 0.7953, 0.9337], ["N", 0.0161, 0.0004, 0.6617], ["O", 0.8057, 0.4455, 0.9075], ["N", 0.9974, 0.624, 0.8022], ["N", 0.1359, 0.8911, 0.842], ["Hf", 0.6811, 0.0406, 0.6932], ["O", 0.2783, 0.9896, 0.9163], ["O", 0.4237, 0.0943, 0.8685], ["O", 0.8122, 0.647, 0.9601], ["Hf", 0.9915, 0.0802, 0.7999], ["Hf", 0.4796, 0.0577, 0.751], ["Hf", 0.4929, 0.2436, 0.6978], ["Hf", 0.5529, 0.464, 0.8751], ["Hf", 0.0473, 0.4799, 0.8227], ["O", 0.0289, 0.4183, 0.7732], ["Hf", 0.6674, 0.9825, 0.8863], ["O", 0.3523, 0.0274, 0.7097], ["O", 0.3157, 0.3473, 0.7828], ["O", 0.8333, 0.1364, 0.9597], ["Hf", 0.9966, 0.3833, 0.6845], ["Hf", 0.6533, 0.9076, 0.7611], ["O", 0.645, 0.0899, 0.7761], ["B", 0.8269, 0.4506, 0.8775], ["O", 0.6494, 0.1314, 0.9094], ["O", 0.1431, 0.8025, 0.9601], ["N", 0.4735, 0.4655, 0.9581], ["O", 0.7527, 0.8686, 0.8606], ["B", 0.3902, 0.7051, 0.7928], ["O", 0.8231, 0.709, 0.8343], ["O", 0.1997, 0.866, 0.6648], ["N", 0.6549, 0.2968, 0.9568], ["Hf", 0.9421, 0.8696, 0.863], ["O", 0.0377, 0.7162, 0.8791], ["O", 0.4502, 0.9757, 0.9563], ["Hf", 0.185, 0.0379, 0.685]]}, "structure_after_r2scan": {"lattice_angstrom": [[9.567, 5.524, 0.0], [-9.567, 5.524, 0.0], [0.0, 0.0, 45.033]], "sites_fractional": [["Ga", 0.9999, 0.5124, 0.6203], ["Ga", 0.1712, 0.8422, 0.6244], ["Ga", 0.007, 0.0086, 0.6224], ["Ga", 0.1693, 0.3429, 0.6223], ["Ga", 0.3358, 0.6722, 0.625], ["Ga", 0.3404, 0.1752, 0.621], ["Ga", 0.4994, 0.5052, 0.6241], ["Ga", 0.6715, 0.8451, 0.6248], ["Ga", 0.5039, 0.0059, 0.623], ["Ga", 0.6676, 0.3424, 0.623], ["Ga", 0.836, 0.6776, 0.6204], ["Ga", 0.8383, 0.1767, 0.6235], ["N", 0.1715, 0.676, 0.6093], ["N", 0.3381, 0.0053, 0.6084], ["N", 0.1728, 0.1777, 0.6085], ["N", 0.3354, 0.5084, 0.6088], ["N", 0.5036, 0.8386, 0.6096], ["N", 0.5045, 0.343, 0.608], ["N", 0.6652, 0.6755, 0.6096], ["N", 0.8379, 0.0101, 0.6092], ["N", 0.6704, 0.175, 0.6099], ["N", 0.8313, 0.5073, 0.6076], ["N", 0.0068, 0.8407, 0.6079], ["N", 0.0009, 0.3421, 0.6087], ["Ga", 0.1685, 0.6689, 0.5657], ["Ga", 0.3337, 0.9999, 0.5654], ["Ga", 0.1675, 0.1682, 0.5653], ["Ga", 0.334, 0.5016, 0.5657], ["Ga", 0.5005, 0.8334, 0.5661], ["Ga", 0.5008, 0.3351, 0.5652], ["Ga", 0.6654, 0.6677, 0.5659], ["Ga", 0.8336, 0.001, 0.5657], ["Ga", 0.6671, 0.1677, 0.5658], ["Ga", 0.8324, 0.5005, 0.5647], ["Ga", 0.0018, 0.8343, 0.5651], ["Ga", 1.0, 0.3339, 0.5652], ["N", 0.0, 0.5, 0.5512], ["N", 0.1667, 0.8333, 0.5512], ["N", 0.0, 0.0, 0.5512], ["N", 0.1667, 0.3333, 0.5512], ["N", 0.3333, 0.6667, 0.5512], ["N", 0.3333, 0.1667, 0.5512], ["N", 0.5, 0.5, 0.5512], ["N", 0.6667, 0.8333, 0.5512], ["N", 0.5, 0.0, 0.5512], ["N", 0.6667, 0.3333, 0.5512], ["N", 0.8333, 0.6667, 0.5512], ["N", 0.8333, 0.1667, 0.5512], ["Ga", 0.0, 0.5, 0.5077], ["Ga", 0.1667, 0.8333, 0.5077], ["Ga", 0.0, 0.0, 0.5077], ["Ga", 0.1667, 0.3333, 0.5077], ["Ga", 0.3333, 0.6667, 0.5077], ["Ga", 0.3333, 0.1667, 0.5077], ["Ga", 0.5, 0.5, 0.5077], ["Ga", 0.6667, 0.8333, 0.5077], ["Ga", 0.5, 0.0, 0.5077], ["Ga", 0.6667, 0.3333, 0.5077], ["Ga", 0.8333, 0.6667, 0.5077], ["Ga", 0.8333, 0.1667, 0.5077], ["N", 0.1667, 0.6667, 0.4935], ["N", 0.3333, 1.0, 0.4935], ["N", 0.1667, 0.1667, 0.4935], ["N", 0.3333, 0.5, 0.4935], ["N", 0.5, 0.8333, 0.4935], ["N", 0.5, 0.3333, 0.4935], ["N", 0.6667, 0.6667, 0.4935], ["N", 0.8333, 1.0, 0.4935], ["N", 0.6667, 0.1667, 0.4935], ["N", 0.8333, 0.5, 0.4935], ["N", 0.0, 0.8333, 0.4935], ["N", 1.0, 0.3333, 0.4935], ["Ga", 0.1667, 0.6667, 0.45], ["Ga", 0.3333, 1.0, 0.45], ["Ga", 0.1667, 0.1667, 0.45], ["Ga", 0.3333, 0.5, 0.45], ["Ga", 0.5, 0.8333, 0.45], ["Ga", 0.5, 0.3333, 0.45], ["Ga", 0.6667, 0.6667, 0.45], ["Ga", 0.8333, 1.0, 0.45], ["Ga", 0.6667, 0.1667, 0.45], ["Ga", 0.8333, 0.5, 0.45], ["Ga", 0.0, 0.8333, 0.45], ["Ga", 1.0, 0.3333, 0.45], ["N", 0.0, 0.5, 0.4358], ["N", 0.1667, 0.8333, 0.4358], ["N", 0.0, 0.0, 0.4358], ["N", 0.1667, 0.3333, 0.4358], ["N", 0.3333, 0.6667, 0.4358], ["N", 0.3333, 0.1667, 0.4358], ["N", 0.5, 0.5, 0.4358], ["N", 0.6667, 0.8333, 0.4358], ["N", 0.5, 0.0, 0.4358], ["N", 0.6667, 0.3333, 0.4358], ["N", 0.8333, 0.6667, 0.4358], ["N", 0.8333, 0.1667, 0.4358], ["Ga", 0.0, 0.5, 0.3924], ["Ga", 0.1667, 0.8333, 0.3924], ["Ga", 0.0, 0.0, 0.3924], ["Ga", 0.1667, 0.3333, 0.3924], ["Ga", 0.3333, 0.6667, 0.3924], ["Ga", 0.3333, 0.1667, 0.3924], ["Ga", 0.5, 0.5, 0.3924], ["Ga", 0.6667, 0.8333, 0.3924], ["Ga", 0.5, 0.0, 0.3924], ["Ga", 0.6667, 0.3333, 0.3924], ["Ga", 0.8333, 0.6667, 0.3924], ["Ga", 0.8333, 0.1667, 0.3924], ["N", 0.1667, 0.6667, 0.3781], ["N", 0.3333, 1.0, 0.3781], ["N", 0.1667, 0.1667, 0.3781], ["N", 0.3333, 0.5, 0.3781], ["N", 0.5, 0.8333, 0.3781], ["N", 0.5, 0.3333, 0.3781], ["N", 0.6667, 0.6667, 0.3781], ["N", 0.8333, 1.0, 0.3781], ["N", 0.6667, 0.1667, 0.3781], ["N", 0.8333, 0.5, 0.3781], ["N", 0.0, 0.8333, 0.3781], ["N", 1.0, 0.3333, 0.3781], ["H", 0.3333, 1.0, 0.3555], ["H", 0.1667, 0.1667, 0.3555], ["H", 0.3333, 0.5, 0.3555], ["H", 0.5, 0.8333, 0.3555], ["H", 0.6667, 0.6667, 0.3555], ["H", 0.6667, 0.1667, 0.3555], ["H", 0.8333, 0.5, 0.3555], ["H", 0.0, 0.8333, 0.3555], ["H", 1.0, 0.3333, 0.3555], ["Ga", 0.9991, 0.4895, 0.9983], ["Ga", 0.1602, 0.8226, 0.0011], ["Ga", 0.996, 0.9976, 0.9999], ["Ga", 0.1676, 0.3238, 0.999], ["Ga", 0.3276, 0.6579, 0.9985], ["Ga", 0.3329, 0.1608, 0.9988], ["Ga", 0.4971, 0.4932, 0.0011], ["Ga", 0.662, 0.8232, 0.001], ["Ga", 0.4927, 0.9907, 0.9975], ["Ga", 0.6633, 0.3215, 0.9992], ["Ga", 0.8322, 0.6584, 0.0027], ["Ga", 0.8329, 0.1582, 0.0023], ["N", 0.1625, 0.6572, 0.0146], ["N", 0.3297, 0.9933, 0.0134], ["N", 0.1657, 0.1582, 0.0145], ["N", 0.3307, 0.4946, 0.0146], ["N", 0.496, 0.8273, 0.0129], ["N", 0.4995, 0.3258, 0.0147], ["N", 0.6643, 0.6588, 0.0152], ["N", 0.8274, 0.9898, 0.0151], ["N", 0.6621, 0.1547, 0.0135], ["N", 0.8321, 0.4903, 0.0139], ["N", 0.9964, 0.83, 0.0141], ["N", 0.0009, 0.3231, 0.0146], ["Ga", 0.1662, 0.6647, 0.0574], ["Ga", 0.3333, 1.0, 0.0571], ["Ga", 0.167, 0.1662, 0.0574], ["Ga", 0.3326, 0.4996, 0.0574], ["Ga", 0.4989, 0.8328, 0.0569], ["Ga", 0.5, 0.3322, 0.0576], ["Ga", 0.6659, 0.6654, 0.0582], ["Ga", 0.8328, 0.9987, 0.0581], ["Ga", 0.6654, 0.1648, 0.0573], ["Ga", 0.8335, 0.4979, 0.0574], ["Ga", 0.0, 0.8338, 0.0577], ["Ga", 0.0013, 0.3328, 0.0576], ["N", 0.0, 0.5, 0.0719], ["N", 0.1667, 0.8333, 0.0719], ["N", 0.0, 0.0, 0.0719], ["N", 0.1667, 0.3333, 0.0719], ["N", 0.3333, 0.6667, 0.0719], ["N", 0.3333, 0.1667, 0.0719], ["N", 0.5, 0.5, 0.0719], ["N", 0.6667, 0.8333, 0.0719], ["N", 0.5, 0.0, 0.0719], ["N", 0.6667, 0.3333, 0.0719], ["N", 0.8333, 0.6667, 0.0719], ["N", 0.8333, 0.1667, 0.0719], ["Ga", 0.0, 0.5, 0.1153], ["Ga", 0.1667, 0.8333, 0.1153], ["Ga", 0.0, 0.0, 0.1153], ["Ga", 0.1667, 0.3333, 0.1153], ["Ga", 0.3333, 0.6667, 0.1153], ["Ga", 0.3333, 0.1667, 0.1153], ["Ga", 0.5, 0.5, 0.1153], ["Ga", 0.6667, 0.8333, 0.1153], ["Ga", 0.5, 0.0, 0.1153], ["Ga", 0.6667, 0.3333, 0.1153], ["Ga", 0.8333, 0.6667, 0.1153], ["Ga", 0.8333, 0.1667, 0.1153], ["N", 0.1667, 0.6667, 0.1296], ["N", 0.3333, 1.0, 0.1296], ["N", 0.1667, 0.1667, 0.1296], ["N", 0.3333, 0.5, 0.1296], ["N", 0.5, 0.8333, 0.1296], ["N", 0.5, 0.3333, 0.1296], ["N", 0.6667, 0.6667, 0.1296], ["N", 0.8333, 1.0, 0.1296], ["N", 0.6667, 0.1667, 0.1296], ["N", 0.8333, 0.5, 0.1296], ["N", 0.0, 0.8333, 0.1296], ["N", 1.0, 0.3333, 0.1296], ["Ga", 0.1667, 0.6667, 0.173], ["Ga", 0.3333, 1.0, 0.173], ["Ga", 0.1667, 0.1667, 0.173], ["Ga", 0.3333, 0.5, 0.173], ["Ga", 0.5, 0.8333, 0.173], ["Ga", 0.5, 0.3333, 0.173], ["Ga", 0.6667, 0.6667, 0.173], ["Ga", 0.8333, 1.0, 0.173], ["Ga", 0.6667, 0.1667, 0.173], ["Ga", 0.8333, 0.5, 0.173], ["Ga", 0.0, 0.8333, 0.173], ["Ga", 1.0, 0.3333, 0.173], ["N", 0.0, 0.5, 0.1872], ["N", 0.1667, 0.8333, 0.1872], ["N", 0.0, 0.0, 0.1872], ["N", 0.1667, 0.3333, 0.1872], ["N", 0.3333, 0.6667, 0.1872], ["N", 0.3333, 0.1667, 0.1872], ["N", 0.5, 0.5, 0.1872], ["N", 0.6667, 0.8333, 0.1872], ["N", 0.5, 0.0, 0.1872], ["N", 0.6667, 0.3333, 0.1872], ["N", 0.8333, 0.6667, 0.1872], ["N", 0.8333, 0.1667, 0.1872], ["Ga", 0.0, 0.5, 0.2307], ["Ga", 0.1667, 0.8333, 0.2307], ["Ga", 0.0, 0.0, 0.2307], ["Ga", 0.1667, 0.3333, 0.2307], ["Ga", 0.3333, 0.6667, 0.2307], ["Ga", 0.3333, 0.1667, 0.2307], ["Ga", 0.5, 0.5, 0.2307], ["Ga", 0.6667, 0.8333, 0.2307], ["Ga", 0.5, 0.0, 0.2307], ["Ga", 0.6667, 0.3333, 0.2307], ["Ga", 0.8333, 0.6667, 0.2307], ["Ga", 0.8333, 0.1667, 0.2307], ["N", 0.1667, 0.6667, 0.2449], ["N", 0.3333, 1.0, 0.2449], ["N", 0.1667, 0.1667, 0.2449], ["N", 0.3333, 0.5, 0.2449], ["N", 0.5, 0.8333, 0.2449], ["N", 0.5, 0.3333, 0.2449], ["N", 0.6667, 0.6667, 0.2449], ["N", 0.8333, 1.0, 0.2449], ["N", 0.6667, 0.1667, 0.2449], ["N", 0.8333, 0.5, 0.2449], ["N", 0.0, 0.8333, 0.2449], ["N", 1.0, 0.3333, 0.2449], ["H", 0.3333, 1.0, 0.2676], ["H", 0.1667, 0.1667, 0.2676], ["H", 0.3333, 0.5, 0.2676], ["H", 0.5, 0.8333, 0.2676], ["H", 0.6667, 0.6667, 0.2676], ["H", 0.6667, 0.1667, 0.2676], ["H", 0.8333, 0.5, 0.2676], ["H", 0.0, 0.8333, 0.2676], ["H", 1.0, 0.3333, 0.2676], ["B", 0.3491, 0.3323, 0.9561], ["B", 0.4673, 0.0588, 0.848], ["O", 0.2405, 0.7621, 0.7259], ["O", 0.7067, 0.892, 0.6663], ["O", 0.4577, 0.7136, 0.8205], ["N", 0.0376, 0.9792, 0.7248], ["N", 0.5837, 0.5237, 0.807], ["O", 0.2016, 0.1016, 0.8036], ["O", 0.3869, 0.045, 0.8238], ["O", 0.9848, 0.2539, 0.8183], ["Hf", 0.267, 0.1149, 0.8481], ["Hf", 0.2812, 0.8077, 0.934], ["O", 0.8093, 0.9901, 0.919], ["Hf", 0.156, 0.0811, 0.9289], ["N", 0.7744, 0.5457, 0.7664], ["O", 0.0489, 0.7452, 0.7498], ["Hf", 0.1613, 0.4563, 0.935], ["N", 0.2113, 0.3198, 0.9569], ["O", 0.4691, 0.4829, 0.6641], ["O", 0.0345, 0.0699, 0.8469], ["O", 0.9759, 0.5217, 0.661], ["B", 0.133, 0.7778, 0.8596], ["N", 0.3252, 0.658, 0.9558], ["N", 0.9622, 0.4729, 0.8649], ["O", 0.7244, 0.448, 0.8596], ["O", 0.636, 0.184, 0.7134], ["N", 0.7805, 0.9801, 0.8021], ["Hf", 0.7583, 0.1518, 0.8188], ["O", 0.4514, 0.8153, 0.7743], ["O", 0.2899, 0.5714, 0.7882], ["N", 0.9969, 0.4431, 0.9582], ["Hf", 0.3247, 0.4279, 0.6943], ["O", 0.3356, 0.6871, 0.666], ["N", 0.1949, 0.6931, 0.8513], ["O", 0.8141, 0.358, 0.812], ["O", 0.3461, 0.5132, 0.9053], ["O", 0.8313, 0.6935, 0.6609], ["B", 0.0814, 0.6033, 0.8784], ["N", 0.6774, 0.7449, 0.7705], ["N", 0.4731, 0.244, 0.7547], ["Hf", 0.2532, 0.1431, 0.7567], ["Hf", 0.7939, 0.535, 0.6894], ["O", 0.5239, 0.9982, 0.6643], ["O", 0.0063, 0.3045, 0.9085], ["N", 0.2052, 0.4415, 0.8473], ["O", 0.4033, 0.5091, 0.7353], ["Hf", 0.3436, 0.6413, 0.8708], ["O", 0.5808, 0.0374, 0.8471], ["O", 0.8492, 0.2067, 0.6669], ["Hf", 0.832, 0.3012, 0.9337], ["O", 0.3622, 0.1719, 0.6611], ["O", 0.537, 0.919, 0.7218], ["N", 0.6725, 0.6328, 0.9089], ["Hf", 0.5442, 0.461, 0.7589], ["N", 0.8272, 0.0117, 0.7246], ["O", 0.8335, 0.1501, 0.8624], ["Hf", 0.4819, 0.1416, 0.9257], ["N", 0.3449, 0.195, 0.9557], ["Hf", 0.3784, 0.4647, 0.8204], ["Hf", 0.659, 0.4727, 0.9395], ["B", 0.1941, 0.8247, 0.7447], ["O", 0.8183, 0.7061, 0.7134], ["O", 0.5201, 0.3347, 0.908], ["B", 0.873, 0.0493, 0.9461], ["O", 0.1778, 0.1795, 0.8911], ["O", 0.3929, 0.3256, 0.8483], ["O", 0.5087, 0.6016, 0.8567], ["Hf", 0.352, 0.8462, 0.689], ["Hf", 0.8565, 0.7621, 0.7555], ["N", 0.2925, 0.2415, 0.7107], ["Hf", 0.667, 0.7506, 0.8202], ["Hf", 0.1928, 0.4037, 0.7573], ["N", 0.4822, 0.8044, 0.9001], ["O", 0.1568, 0.3713, 0.6628], ["O", 0.9078, 0.4685, 0.715], ["O", 0.615, 0.4489, 0.7141], ["N", 0.9686, 0.0046, 0.9575], ["Hf", 0.8621, 0.8758, 0.6877], ["Hf", 0.1352, 0.857, 0.8011], ["O", 0.1478, 0.4306, 0.7162], ["O", 0.976, 0.8863, 0.7903], ["Hf", 0.0475, 0.254, 0.8679], ["B", 0.9751, 0.062, 0.7352], ["Hf", 0.782, 0.5273, 0.8136], ["O", 0.1739, 0.6121, 0.903], ["O", 0.665, 0.3626, 0.6644], ["Hf", 0.4912, 0.6651, 0.9318], ["O", 0.987, 0.8956, 0.9064], ["N", 0.2681, 0.9485, 0.7628], ["Hf", 0.9521, 0.5373, 0.7585], ["O", 0.6601, 0.7937, 0.9596], ["N", 0.0603, 0.173, 0.7575], ["Hf", 0.8214, 0.7976, 0.9344], ["N", 0.0252, 0.0051, 0.663], ["O", 0.8098, 0.4442, 0.9073], ["N", 0.0079, 0.6359, 0.8033], ["N", 0.1266, 0.8922, 0.8467], ["Hf", 0.69, 0.0483, 0.6932], ["O", 0.2748, 0.9879, 0.9176], ["O", 0.4297, 0.1039, 0.8731], ["O", 0.817, 0.6486, 0.9608], ["Hf", 0.9949, 0.0858, 0.801], ["Hf", 0.4923, 0.0715, 0.7501], ["Hf", 0.5016, 0.2525, 0.6969], ["Hf", 0.564, 0.4719, 0.8755], ["Hf", 0.0543, 0.4867, 0.8229], ["O", 0.0369, 0.4285, 0.774], ["Hf", 0.6706, 0.9842, 0.8862], ["O", 0.3665, 0.0367, 0.7091], ["O", 0.3228, 0.3493, 0.7809], ["O", 0.8342, 0.1359, 0.96], ["Hf", 0.0017, 0.3892, 0.6847], ["Hf", 0.6621, 0.9169, 0.761], ["O", 0.6473, 0.0958, 0.7774], ["B", 0.8328, 0.4522, 0.8771], ["O", 0.6546, 0.1323, 0.9103], ["O", 0.1432, 0.7951, 0.9609], ["N", 0.4816, 0.4686, 0.9584], ["O", 0.7479, 0.8726, 0.8605], ["B", 0.3983, 0.7071, 0.7927], ["O", 0.8189, 0.707, 0.8362], ["O", 0.2044, 0.8694, 0.6657], ["N", 0.6632, 0.3, 0.9568], ["Hf", 0.9332, 0.8688, 0.8643], ["O", 0.0436, 0.7126, 0.8835], ["O", 0.4502, 0.9764, 0.9559], ["Hf", 0.1904, 0.0427, 0.6885]]}, "definitions": "The barrier for holes is the channel's valence edge less the insulator's, and that for electrons is the insulator's conduction edge less the channel's. By our own rule, the glass's valence edge passes over one filled level for every 20 anions, which in oxides usually puts it 0.2 to 0.7 eV under the highest, and with nitrogen can put it further. Its conduction edge passes over up to as many empty levels that are spread over fewer than ten atoms.", "run_times": ["r²SCAN and HSE06 on the channel's crystal (4 atoms): 11 s on 16 vCPUs (Intel Xeon).", "melt, quench and vibrations of the glass with PET-MAD, 6 runs (106 atoms): 1,782 to 2,114 s each on 4 vCPUs (AMD EPYC).", "r²SCAN relaxation of the glass in the DFT code, 6 runs (106 atoms): 197 to 1,132 s each on 16 vCPUs (AMD EPYC, Intel Xeon).", "levels of the glass in the DFT code, once with HSE06 and twice with dielectric-dependent PBE0, 6 runs (106 atoms): 502 to 942 s each on 16 vCPUs (AMD EPYC, Intel Xeon).", "melt and quench of the insulator on the channel with PET-MAD, 10 runs (295 atoms): 1,401 to 2,539 s each on 16 vCPUs (AMD EPYC).", "r²SCAN relaxation of the stack in the DFT code, 10 runs (385 atoms): 489 to 1,904 s each on 16 vCPUs (AMD EPYC, Intel Xeon)."]}